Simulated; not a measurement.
{"formula": "BaZrS3", "space_group": "Pnma", "property": "infrared spectrum", "method": {"name": "r²SCAN+rVV10, from the harmonic vibrations at Γ and the Born charges, with the response to a field in r²SCAN", "program": "dft", "known_error": "In our tests of r²SCAN on 200 measured infrared and Raman lines of 41 crystals, half of the frequencies were within 1.6% and nine in ten within 7%, soft ones worst, but no intensity was compared with a measurement."}, "notes": ["By symmetry, the optical modes are 7Ag + 5B1g + 7B2g + 5B3g, seen in Raman spectra alone; 9B1u + 7B2u + 9B3u, seen in infrared spectra alone; and 8Au, seen in neither.", "Only a few kinds of bond are examined in naming a mode's motion, so it may also stretch others.", "The lines are at their harmonic, transverse frequencies. Stability away from Γ wasn't calculated. Intensities are areas, averaged over directions and for a mole of the formula as it's written. A relative one has the largest as 100, and is null where symmetry forbids the line. Brackets give the direction of the field that is absorbed. Only the main shares of the kinetic energy are given.", "The remaining notes are on the crystal's structure and ground state.", "The gap in r²SCAN+rVV10 is typically 20 to 30% too narrow, by our tests."], "caution": "Some of these results are doubtful; see the notes after them.", "structure": {"cell": {"a": 7.098, "b": 9.993, "c": 7.011}, "sites": [["Ba", "4c", 0.0467, 0.25, 0.4902], ["Zr", "4a", 0, 0, 0], ["S", "4c", 0.4951, 0.25, 0.5633], ["S", "8d", 0.2105, 0.533, 0.7105]], "relaxed_in": "r²SCAN+rVV10", "starting_structure": "a calculated one from the Materials Project"}, "values": {"infrared_active_lines": 25, "strongest_line_cm-1": 115, "its_intensity_km_per_mol": 811, "total_intensity_km_per_mol": 6171, "highest_polar_longitudinal_frequency_cm-1": 400, "lines": [{"frequency_cm-1": 54, "symmetry": "Au", "relative_intensity": null, "raman_active": false, "kinetic_energy": "Ba 52%, Zr 33%, S 15%"}, {"frequency_cm-1": 54, "symmetry": "B2u (∥ b)", "relative_intensity": 16, "raman_active": false, "kinetic_energy": "Zr 84%"}, {"frequency_cm-1": 58, "symmetry": "Ag", "relative_intensity": null, "raman_active": true, "kinetic_energy": "Ba 90%"}, {"frequency_cm-1": 63, "symmetry": "B1u (∥ c)", "relative_intensity": 0, "raman_active": false, "kinetic_energy": "Ba 83%"}, {"frequency_cm-1": 65, "symmetry": "Au", "relative_intensity": null, "raman_active": false, "kinetic_energy": "Zr 61%, Ba 33%"}, {"frequency_cm-1": 65, "symmetry": "B2g", "relative_intensity": null, "raman_active": true, "kinetic_energy": "Ba 94%"}, {"frequency_cm-1": 67, "symmetry": "B3u (∥ a)", "relative_intensity": 1, "raman_active": false, "kinetic_energy": "Ba 86%"}, {"frequency_cm-1": 71, "symmetry": "Au", "relative_intensity": null, "raman_active": false, "kinetic_energy": "Zr 92%"}, {"frequency_cm-1": 71, "symmetry": "B1u (∥ c)", "relative_intensity": 38, "raman_active": false, "kinetic_energy": "Zr 67%, Ba 27%"}, {"frequency_cm-1": 78, "symmetry": "Ag", "relative_intensity": null, "raman_active": true, "kinetic_energy": "Ba 76%, S 24%"}, {"frequency_cm-1": 79, "symmetry": "B3g", "relative_intensity": null, "raman_active": true, "kinetic_energy": "Ba 99%"}, {"frequency_cm-1": 80, "symmetry": "B3u (∥ a)", "relative_intensity": 34, "raman_active": false, "kinetic_energy": "Zr 65%, Ba 29%"}, {"frequency_cm-1": 83, "symmetry": "B2g", "relative_intensity": null, "raman_active": true, "kinetic_energy": "Ba 95%"}, {"frequency_cm-1": 84, "symmetry": "B1g", "relative_intensity": null, "raman_active": true, "kinetic_energy": "Ba 66%, S 34%"}, {"frequency_cm-1": 84, "symmetry": "B2u (∥ b)", "relative_intensity": 11, "raman_active": false, "kinetic_energy": "Zr 65%, Ba 23%"}, {"frequency_cm-1": 92, "symmetry": "B2g", "relative_intensity": null, "raman_active": true, "kinetic_energy": "S 96%"}, {"frequency_cm-1": 98, "symmetry": "Ag", "relative_intensity": null, "raman_active": true, "kinetic_energy": "S 77%, Ba 23%"}, {"frequency_cm-1": 112, "symmetry": "B1g", "relative_intensity": null, "raman_active": true, "kinetic_energy": "S 71%, Ba 29%"}, {"frequency_cm-1": 115, "symmetry": "B2u (∥ b)", "relative_intensity": 100, "raman_active": false, "kinetic_energy": "S 74%"}, {"frequency_cm-1": 115, "symmetry": "B1u (∥ c)", "relative_intensity": 100, "raman_active": false, "kinetic_energy": "S 71%, Ba 24%"}, {"frequency_cm-1": 116, "symmetry": "B3u (∥ a)", "relative_intensity": 97, "raman_active": false, "kinetic_energy": "S 68%, Ba 27%"}, {"frequency_cm-1": 117, "symmetry": "Au", "relative_intensity": null, "raman_active": false, "kinetic_energy": "S 93%"}, {"frequency_cm-1": 135, "symmetry": "B1u (∥ c)", "relative_intensity": 2, "raman_active": false, "kinetic_energy": "S 90%"}, {"frequency_cm-1": 137, "symmetry": "B3u (∥ a)", "relative_intensity": 0, "raman_active": false, "kinetic_energy": "S 93%"}, {"frequency_cm-1": 140, "symmetry": "B2u (∥ b)", "relative_intensity": 26, "raman_active": false, "kinetic_energy": "S 79%"}, {"frequency_cm-1": 144, "symmetry": "Ag", "relative_intensity": null, "raman_active": true, "kinetic_energy": "S 97%"}, {"frequency_cm-1": 153, "symmetry": "Au", "relative_intensity": null, "raman_active": false, "kinetic_energy": "S 83%"}, {"frequency_cm-1": 157, "symmetry": "B1u (∥ c)", "relative_intensity": 12, "raman_active": false, "kinetic_energy": "S 79%"}, {"frequency_cm-1": 161, "symmetry": "B3u (∥ a)", "relative_intensity": 23, "raman_active": false, "kinetic_energy": "S 69%, Zr 28%"}, {"frequency_cm-1": 166, "symmetry": "B3g", "relative_intensity": null, "raman_active": true, "kinetic_energy": "S 100%"}, {"frequency_cm-1": 168, "symmetry": "Ag", "relative_intensity": null, "raman_active": true, "kinetic_energy": "S 94%"}, {"frequency_cm-1": 176, "symmetry": "B3u (∥ a)", "relative_intensity": 1, "raman_active": false, "kinetic_energy": "S 70%, Zr 21%"}, {"frequency_cm-1": 176, "symmetry": "B2g", "relative_intensity": null, "raman_active": true, "kinetic_energy": "S 97%"}, {"frequency_cm-1": 179, "symmetry": "B1g", "relative_intensity": null, "raman_active": true, "kinetic_energy": "S 95%"}, {"frequency_cm-1": 182, "symmetry": "B1u (∥ c)", "relative_intensity": 0, "raman_active": false, "kinetic_energy": "S 97%"}, {"frequency_cm-1": 209, "symmetry": "B2g", "relative_intensity": null, "raman_active": true, "kinetic_energy": "S 98%"}, {"frequency_cm-1": 213, "symmetry": "B3g", "relative_intensity": null, "raman_active": true, "kinetic_energy": "S 99%"}, {"frequency_cm-1": 217, "symmetry": "Ag", "relative_intensity": null, "raman_active": true, "kinetic_energy": "S 98%"}, {"frequency_cm-1": 222, "symmetry": "B2u (∥ b)", "relative_intensity": 5, "raman_active": false, "kinetic_energy": "Zr 93%", "motion": "stretches Zr–S"}, {"frequency_cm-1": 222, "symmetry": "Au", "relative_intensity": null, "raman_active": false, "kinetic_energy": "Zr 92%", "motion": "stretches Zr–S"}, {"frequency_cm-1": 226, "symmetry": "B2g", "relative_intensity": null, "raman_active": true, "kinetic_energy": "S 98%"}, {"frequency_cm-1": 226, "symmetry": "B1u (∥ c)", "relative_intensity": 6, "raman_active": false, "kinetic_energy": "Zr 92%", "motion": "stretches Zr–S"}, {"frequency_cm-1": 229, "symmetry": "B1u (∥ c)", "relative_intensity": 2, "raman_active": false, "kinetic_energy": "Zr 85%"}, {"frequency_cm-1": 231, "symmetry": "B3u (∥ a)", "relative_intensity": 0, "raman_active": false, "kinetic_energy": "Zr 76%, S 23%"}, {"frequency_cm-1": 253, "symmetry": "B3u (∥ a)", "relative_intensity": 2, "raman_active": false, "kinetic_energy": "Zr 62%, S 37%"}, {"frequency_cm-1": 286, "symmetry": "B2u (∥ b)", "relative_intensity": 5, "raman_active": false, "kinetic_energy": "S 96%", "motion": "stretches Zr–S"}, {"frequency_cm-1": 289, "symmetry": "Au", "relative_intensity": null, "raman_active": false, "kinetic_energy": "S 95%", "motion": "stretches Zr–S"}, {"frequency_cm-1": 291, "symmetry": "B3u (∥ a)", "relative_intensity": 96, "raman_active": false, "kinetic_energy": "S 96%", "motion": "stretches Zr–S"}, {"frequency_cm-1": 291, "symmetry": "B3g", "relative_intensity": null, "raman_active": true, "kinetic_energy": "S 100%", "motion": "stretches Zr–S"}, {"frequency_cm-1": 292, "symmetry": "B1g", "relative_intensity": null, "raman_active": true, "kinetic_energy": "S 100%", "motion": "stretches Zr–S"}, {"frequency_cm-1": 292, "symmetry": "Au", "relative_intensity": null, "raman_active": false, "kinetic_energy": "S 96%", "motion": "stretches Zr–S"}, {"frequency_cm-1": 298, "symmetry": "B1u (∥ c)", "relative_intensity": 87, "raman_active": false, "kinetic_energy": "S 96%", "motion": "stretches Zr–S"}, {"frequency_cm-1": 300, "symmetry": "B2u (∥ b)", "relative_intensity": 96, "raman_active": false, "kinetic_energy": "S 96%", "motion": "stretches Zr–S"}, {"frequency_cm-1": 305, "symmetry": "Ag", "relative_intensity": null, "raman_active": true, "kinetic_energy": "S 100%", "motion": "stretches Zr–S"}, {"frequency_cm-1": 395, "symmetry": "B1g", "relative_intensity": null, "raman_active": true, "kinetic_energy": "S 99%", "motion": "stretches Zr–S"}, {"frequency_cm-1": 409, "symmetry": "B2g", "relative_intensity": null, "raman_active": true, "kinetic_energy": "S 100%", "motion": "stretches Zr–S"}, {"frequency_cm-1": 428, "symmetry": "B3g", "relative_intensity": null, "raman_active": true, "kinetic_energy": "S 100%", "motion": "stretches Zr–S"}]}, "ground_state": {"method": "r²SCAN+rVV10", "program": "dft", "energy_above_hull_meV_per_atom": 0, "magnetic_order": "none"}, "notes_on_the_results": {"notes": ["The second strongest line, at 115 cm⁻¹, is 100% as strong as the strongest, so a small error could make them change places.", "The Born charges, as means over directions and each element's atoms, are 2.69 for Ba, 7.54 for Zr and −3.41 for S. A line's dipole needn't follow from the mean Born charges, since their principal values run from −6.15 to −1.92 for S."]}, "run_times": {"this_property": ["r²SCAN+rVV10 finite-difference Γ-point phonons with their ground state (20 atoms, 72 k-points): 3.2 min on 16 vCPUs (AMD EPYC).", "r²SCAN DFPT permittivity and Born charges with their ground state (20 atoms, 72 k-points, further k-points of its own for the field's response): 1.7 min on 16 vCPUs (AMD EPYC).", "Together these used 78 vCPU-minutes."]}}